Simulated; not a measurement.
{"material": "amorphous Hf₃₉La₃₅Zr₂₆ oxynitride with 43% N", "family": "amorphous high-κ oxides", "design": {"base": "La", "second": "Zr", "second_percent": 26, "third": "Hf", "third_percent": 39, "fourth": null, "fourth_percent": 0, "nitrogen": 43}, "nominal_atomic_percent": {"Hf": 15.59, "La": 13.99, "N": 25.81, "O": 34.22, "Zr": 10.39}, "method": "The learned potential PET-MAD-S 1.6 cooled 6 melts of about 100 atoms (starting temperature 4500 K) at 99 K/ps, with its pressure corrected to DFT's, to 45% of their starting temperature, and then to 300 K in a few ps. r²SCAN+rVV10 then relaxed each glass's atoms and volume at 0 K. Springs kept the hot anions from pairing. So fast a quench leaves more disorder than a real glass has, and the composition may really crystallise or unmix. VASP then calculated the cells in r²SCAN+rVV10 at one k-point, without spin. A cell counts as relaxed if no force is over 0.15 eV/Å. A learned potential proposes how the ions follow a strain or a field, and directions in which it slides are pinned. That can leave one cell's modulus a fifth too high. The moduli are Voigt's averages, an upper bound. Neighbours are counted within 1.32 times the cation's usual distance to its three nearest anions, and their means are over the cations. The mean bond length averages each kind of bond's median. The formation energy is from the elements' crystals and molecules, whose runs had their own cutoff and k-meshes, with no correction. The electrons' responses are plain r²SCAN's. The spectrum is of independent electrons on a finer mesh, with the empty bands raised by HSE06's shift. Tauc's line is fitted where α is 30,000 to 200,000 per cm, and no gap is given where it ends well below the cells' lowest transitions. The index is at 633 nm, from ε∞ in a finite field, with that spectrum's dispersion.", "check_against_measurements": {"summary": "Against measurements on dense films and bulk glasses of oxides and oxynitrides, this method's mean error, and its root-mean-square error in a change, were: density 1% low and 5% (45 cases); Young's modulus 18% low and 21% (29 cases); index 1% high and 3% (34 cases); dielectric constant κ 3% low and 37% (76 cases); Tauc gap 13% low and 23% (31 cases, and 1 with no value). Over amorphous materials of all sorts, they were 1% high and 2% for 50 bond lengths, and 1% high and 13% for 53 coordination numbers. No formation energy or thermal conductivity was compared.", "properties": {"density": {"bar": "met", "least_change_taken_as_resolved": "12%"}, "Young's modulus": {"bar": "missed, with an error in a change of 21% (23% among films), against a bar of 11% and 64% for predicting no change", "least_change_taken_as_resolved": "26%"}, "refractive index": {"bar": "missed, with an error in a change of 4.1% among films, against a bar of 3.5% and 19% for predicting no change", "least_change_taken_as_resolved": "7%"}, "dielectric constant κ": {"bar": "missed, with an error in a change of 37% (45% among films), against a bar of 15% and 90% for predicting no change", "least_change_taken_as_resolved": "57%"}, "Tauc gap": {"bar": "missed, with an error in a change of 23%, against a bar of 9% and 39% for predicting no change", "least_change_taken_as_resolved": "26%"}, "mean bond length": {"bar": "missed, with an error in a change of 2.7% among films, against a bar of 2% and 22% for predicting no change", "least_change_taken_as_resolved": "4%"}, "mean coordination number": {"bar": "missed, with an error in a change of 13% (15% among films), against a bar of 10% and 69% for predicting no change", "least_change_taken_as_resolved": "17%"}}}, "known_limit": "In the comparison with measurements, five of nine films with much La or Zr had a calculated κ of 1.6 to 1.8 times the measured one, though two of LaLuO₃ had a third too little. So a rise in κ that comes from adding either may not be real.", "density_g_per_cm3": {"mean": 7.323, "standard_error": 0.055, "cells": 6}, "youngs_modulus_gpa": {"mean": 112.618, "standard_error": 2.349, "cells": 6}, "refractive_index": {"mean": 2.421, "standard_error": 0.005, "cells": 4}, "static_dielectric_constant": {"mean": 26.211, "standard_error": 0.172, "cells": 4}, "tauc_gap_ev": {"mean": 3.149, "standard_error": 0.063, "cells": 4}, "mean_coordination": {"mean": 5.884, "standard_error": 0.044, "cells": 6}, "mean_bond_length_angstrom": {"mean": 2.273, "standard_error": 0.006, "cells": 6}, "formation_energy_ev_per_atom": {"mean": -2.796, "standard_error": 0.008, "cells": 6}, "reuss_lower_bound_on_youngs_modulus_gpa": 104.457, "neighbours": {"Hf": {"N": {"number": 2.904, "median_distance_angstrom": 2.136}, "O": {"number": 2.638, "median_distance_angstrom": 2.1}}, "La": {"N": {"number": 2.464, "median_distance_angstrom": 2.533}, "O": {"number": 4.048, "median_distance_angstrom": 2.49}}, "N": {"Hf": {"number": 1.75, "median_distance_angstrom": 2.136}, "La": {"number": 1.327, "median_distance_angstrom": 2.533}, "Zr": {"number": 1.096, "median_distance_angstrom": 2.133}}, "O": {"Hf": {"number": 1.204, "median_distance_angstrom": 2.1}, "La": {"number": 1.65, "median_distance_angstrom": 2.49}, "Zr": {"number": 0.869, "median_distance_angstrom": 2.14}}, "Zr": {"N": {"number": 2.714, "median_distance_angstrom": 2.133}, "O": {"number": 2.841, "median_distance_angstrom": 2.14}}}, "spectrum": {"note": "Near and below the gap it includes the defect states that so fast a quench leaves.", "photon_energy_ev": [2.1, 2.6, 3.1, 3.6, 4.1, 4.6, 5.1, 5.6, 6.1], "epsilon_2": [0.0, 0.0, 0.001, 0.512, 1.674, 3.105, 4.385, 5.266, 5.593]}, "notes_on_the_results": {"remarks": ["HSE06's highest filled and lowest empty levels at Γ, which may be a defect's, lie 3.27, 3.30, 3.36, 3.24 eV apart in the cells. It puts the six levels on each side of the gap 0.80 eV further apart, on average, than r²SCAN does.", "Tauc's line is fitted to the cells' mean r²SCAN spectrum of independent electrons, raised by that much, where α is 30,000 to 200,000 cm⁻¹. α first reaches 10,000 cm⁻¹ at 3.45 eV and 100,000 cm⁻¹ at 4.05 eV.", "The cells' own indices are 2.429, 2.408, 2.430, 2.415, and those cells' mean density is 7.362 g/cm³."]}, "run_times": ["melt and quench on the learned potential PET-MAD-S 1.6 (with VASP's single points, to correct its pressure), 6 runs (100 to 103 atoms): 8,453 to 10,747 s each on 4 vCPUs (AMD EPYC).", "r²SCAN+rVV10 relaxation in VASP, 6 runs (100 to 103 atoms): 526 to 2,606 s each on 16 vCPUs (AMD EPYC, Intel Xeon).", "r²SCAN response to a field in VASP, 4 runs (100 to 103 atoms): 1,921 to 6,575 s each on 16 vCPUs (AMD EPYC, Intel Xeon).", "r²SCAN+rVV10 force constants in VASP, 4 runs (100 to 103 atoms): 1,136 to 1,842 s each on 16 vCPUs (AMD EPYC).", "r²SCAN+rVV10 elastic constants in VASP, 6 runs (100 to 103 atoms): 1,141 to 2,738 s each on 16 vCPUs (AMD EPYC, Intel Xeon).", "HSE06 levels in VASP, 4 runs (100 to 103 atoms): 411 to 868 s each on 16 vCPUs (AMD EPYC, Intel Xeon).", "r²SCAN optical spectrum in VASP, 4 runs (100 to 103 atoms): 975 to 1,408 s each on 16 vCPUs (AMD EPYC, Intel Xeon)."]}